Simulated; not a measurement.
{"formula": "Ba2InBiAs", "space_group": "P2_1/m", "property": "orbital make-up of the electronic states", "method": {"name": "r²SCAN+rVV10, with Löwdin's projections of the states", "program": "our DFT code", "known_error": "In our tests on 61 crystals, our DFT code and VASP agreed within 0.05 eV on a centre and 1 point on a share nine times in ten, but another choice of orbitals often changes a share by 10 to 60% of itself, and typically moves a centre by 0.1 eV, or by 0.3 for an early metal's d and 0.7 for a metal's p."}, "notes": ["Our DFT code projects the states on free atoms' orbitals, made orthogonal by Löwdin's method, and our own script averages over energy, so counts and shares are approximate.", "A shell's centre is the mean energy of the middle 80% of its filled states, over all its element's atoms, and its marks are the means around their 10% and 90% points. Its count includes its share of the bonds, so a formally empty shell has one too.", "Energies are from the Fermi level, and states are counted down to −17 eV. A shell may have gaps between its marks, so its centre is a mean and needn't be a level. Weight in a distant band can pull a mark far out, and the centre too.", "Densities of states are of both spins, and are converged to about 5%, except beside narrow peaks and in dips. Those at the Fermi level are averaged over about 0.1 eV, so beside a steep edge they take in its tail.", "The rest of the states lies in shells that aren't named, such as most elements' outer s, or in no orbital, as between the atoms. Most metals' empty p shells aren't projected on, so their neighbours' counts and shares take in part of that weight.", "The empty d shell of Ba is projected on for the shares, and not for the counts.", "The d shell of Ba is wide enough to take in part of the neighbours' states, so its weight at the Fermi level can be too high.", "These states are calculated without spin–orbit coupling, which would split Ba 5p, Bi 6p and In 5p."], "caution": "The crystal's structure or ground state is in some doubt; see the notes after the results.", "structure": {"cell": {"a": 8.068, "b": 4.745, "c": 10.542, "beta": 107.56}, "sites": [["Ba", "2e", 0.208, 0.25, 0.3965], ["Ba", "2e", 0.2295, 0.25, 0.9791], ["In", "2e", 0.5049, 0.25, 0.7752], ["Bi", "2e", 0.7142, 0.25, 0.3158], ["As", "2e", 0.8357, 0.25, 0.8159]], "relaxed_in": "r²SCAN+rVV10", "starting_structure": "a calculated one from the Alexandria database"}, "values": {"filled_shells": {"Ba 5p": {"electrons_per_atom": 6.0, "centre_eV": -14.0, "lower_mark_eV": -14.3, "upper_mark_eV": -13.5}, "In 5s": {"electrons_per_atom": 1.3, "centre_eV": -5.89, "lower_mark_eV": -10.4, "upper_mark_eV": -3.4}, "In 5p": {"electrons_per_atom": 2.2, "centre_eV": null, "lower_mark_eV": null, "upper_mark_eV": -0.4}, "Bi 6s": {"electrons_per_atom": 1.7, "centre_eV": -10.94, "lower_mark_eV": -11.3, "upper_mark_eV": -8.5}, "Bi 6p": {"electrons_per_atom": 4.0, "centre_eV": -2.2, "lower_mark_eV": -4.6, "upper_mark_eV": -1.2}, "As 4s": {"electrons_per_atom": 1.7, "centre_eV": -10.2, "lower_mark_eV": -12.0, "upper_mark_eV": -8.0}, "As 4p": {"electrons_per_atom": 4.6, "centre_eV": -2.01, "lower_mark_eV": -4.4, "upper_mark_eV": -1.2}}, "states_at_the_fermi_level_per_eV_per_atom": 0.44, "mean_states_per_eV_per_atom_in_ranges_from_the_fermi_level": {"−1.5 to 0 eV": 0.39, "−0.3 to 0 eV": 0.45, "0 to 0.3 eV": 0.43, "0 to 1.5 eV": 0.45}, "shares_at_the_fermi_level_percent": {"Ba 5d": 37, "In 5p": 23, "Bi 6p": 15, "As 4p": 11, "In 5s": 6, "Bi 6s": 1, "the rest": 6}, "states_at_the_fermi_level_per_eV_per_atom_of_its_element": {"Ba 5d": 0.41, "In 5s": 0.13, "In 5p": 0.52, "Bi 6s": 0.03, "Bi 6p": 0.34, "As 4s": 0.008, "As 4p": 0.24}}, "ground_state": {"method": "r²SCAN+rVV10", "program": "our DFT code", "energy_above_hull_meV_per_atom": 99, "magnetic_order": "ferromagnetic", "kind_of_order_is_decided_in_this_method": false}, "notes_on_the_results": {"notes": ["Part of In 5p lies far down, among the s bands, which pull its lower mark down to −11.2 eV, and can pull its centre too, which comes out at −3.28 eV, so neither is given as a value.", "Within 1.5 eV of the Fermi level the density of states, per eV and atom and averaged over about 0.1 eV, is highest (1.41) at the lower end of that range. Within 1.5 eV of the Fermi level it is lowest (0.020) at −0.80 eV.", "The remaining notes are on the crystal's structure and ground state.", "The magnetic order is undecided, since no order with opposed spins was tried. DFT often gives a metal weak moments that the real one lacks, so this one's may not be real.", "Spin–orbit coupling takes the ground state's density of states at the Fermi level from 0.44 to 0.55 per eV per atom."]}, "run_times": {"this_property": ["Our DFT code, r²SCAN+rVV10 single point with density of states, 6 runs (10 atoms, 882-point k-mesh for the density of states, spin-polarised): from 2.8 min (160 k-points) to 4.0 min (462 k-points) on 16 vCPUs (AMD EPYC), summing to 19 min.", "Of these, the runs added for the analysis of the shells (methods run: r²SCAN+rVV10) used 2.6 vCPU-hours.", "Of these, the runs added for the analysis of the Fermi level (methods run: r²SCAN+rVV10) used 2.4 vCPU-hours.", "A calculation may also rest on runs that weren't added for it."]}}